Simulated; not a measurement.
{"formula": "Ba3As2P4O16", "space_group": "C2/c", "property": "spin–orbit splittings at the band edges", "method": {"name": "r²SCAN with spin–orbit coupling", "program": "dft", "known_error": "In our tests on 11 semiconductors with no atom heavier than tellurium, r²SCAN's split-off energies were typically 5% under the measured ones (in Carrier and Wei, arXiv:cond-mat/0403409), while its gaps are usually too narrow, and its spin splittings have had only one test against measurement (Sakano et al., arXiv:1205.3005)."}, "notes": ["The bands, and so the gap, were made self-consistent with spin–orbit coupling, with no atom moved.", "The crystal has an inversion, which with time reversal keeps every level twofold, so no band's spins are split.", "Coordinates of k are in the reciprocal axes of the conventional cell.", "The remaining notes are on the crystal's structure and ground state.", "The gap in r²SCAN is typically 20 to 30% too narrow, by our tests."], "structure": {"cell": {"a": 20.761, "b": 8.51, "c": 8.934, "beta": 107.73}, "sites": [["Ba", "4e", 0, 0.0321, 0.25], ["Ba", "8f", 0.2125, 0.0695, 0.7742], ["As", "8f", 0.0946, 0.4818, 0.6779], ["P", "8f", 0.1185, 0.2011, 0.0099], ["P", "8f", 0.1413, 0.3057, 0.4436], ["O", "8f", 0.0657, 0.2972, 0.3834], ["O", "8f", 0.0838, 0.07, 0.072], ["O", "8f", 0.0844, 0.3641, 0.0389], ["O", "8f", 0.1027, 0.1924, 0.8319], ["O", "8f", 0.163, 0.381, 0.6169], ["O", "8f", 0.1647, 0.4337, 0.339], ["O", "8f", 0.1823, 0.1588, 0.4561], ["O", "8f", 0.1945, 0.2054, 0.0928]], "relaxed_in": "r²SCAN", "starting_structure": "a guess, made by putting other elements into another crystal's structure, and relaxing or resizing it with learned potentials"}, "values": {"r²SCAN_gap_without_the_coupling_eV": 5.01, "r²SCAN_gap_with_the_coupling_eV": 5.0, "valence_top_at": "near k = (0.19, 0.03, 0.42)", "conduction_bottom_at": "near k = (0.94, 0.39, 0)", "valence_spin_splitting_meV": 0, "valence_spin_splitting_coefficient_α_eV_Å": 0, "conduction_spin_splitting_meV": 0, "conduction_spin_splitting_coefficient_α_eV_Å": 0}, "ground_state": {"method": "r²SCAN", "program": "dft", "energy_above_hull_meV_per_atom": 0, "magnetic_order": "none"}, "notes_on_the_results": {"notes": ["Without the coupling, neither edge is a threefold level that lies clear of the other bands, so no split-off energy is given."]}, "run_times": {"this_property": ["r²SCAN+SOC single point with band energies (50 atoms, 15 k-points, with a search for the band edges over many further k-points): 59 s on 16 vCPUs (AMD EPYC)."]}}